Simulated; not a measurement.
{"formula": "Ce8VS17", "space_group": "C2/m", "property": "relaxed structure and formation energy", "method": {"name": "r²SCAN", "program": "dft", "known_error": "On compounds other than oxides and halides in our tests, it missed measured formation enthalpies by 0.06 eV per atom and volumes by 1.6% on average. Its competing phases and elements may have used any of our builds. Put on one zero, their energies agreed within 0.13 meV per atom in nine of ten, but about one magnetic run in fifty ended in another state."}, "notes": ["A learned potential took the relaxation's first steps, and DFT finished it. No distortion of lower symmetry was looked for, except any that an order of spins or orbitals brings, so the crystal may be unstable against one.", "The hull is built from a list of measured and predicted phases of these elements, in the same method. Most of those were relaxed by a learned potential and then loosely by DFT, which in a few left the potential's cell as it was.", "In our tests the cohesive energies of 22 transition metals missed by 0.4 eV per atom on average, and a compound carries its elements' errors in proportion.", "A label such as Ce1 counts that element's sites, in the structure's order.", "The formation energy is relative to fcc Ce, bcc V and orthorhombic S₈.", "Our list of phases has no other structure of this formula, so none was compared.", "r²SCAN leaves the 4f electron of trivalent Ce at the Fermi level, which can make an insulator a metal. A partly filled 4f shell has several states in r²SCAN, and a calculation can end in one that is up to 0.1 eV per atom above the lowest.", "Beside the open 4f shell of trivalent Ce, Eu or Yb, the gap in r²SCAN usually opens at the 4f levels, and was 4 to 8 times too narrow in our tests on five oxides.", "r²SCAN can choose the wrong magnetic order, or give one to a crystal that really has none.", "The moment on Ce is the spin alone, without the orbital moment, which opposes the spin and is usually larger."], "caution": "Some of these results are doubtful; see the notes after them.", "values": {"formation_energy_eV_per_atom": -2.004, "energy_above_hull_meV_per_atom": 20, "cohesive_energy_eV_per_atom": 5.34, "band_gap_eV": 0.13, "gap_is_direct": true, "least_direct_gap_eV": 0.13, "density_g_per_cm3": 4.84, "volume_Å3_per_atom": 22.63, "magnetic_order": "ferromagnetic", "kind_of_order_is_decided_in_this_method": false, "net_moment_μB_per_formula_unit": 3.0, "dimensions_of_bonding": 3, "is_polar": false, "nearest_neighbours_Å": {"V–S": 2.34, "Ce–S": 2.76}, "neighbours": {"Ce1": "8 S at 2.79 to 2.88 Å", "Ce2 and Ce3": "8 S at 2.76 to 3.09 Å", "V": "6 S (2 at 2.34 and 4 at 2.44 Å) [VS₆ octahedron, angles 83 to 97°]", "S1": "6 Ce (2 at 2.88 and 4 at 3.00 Å)", "S2 and S7": "1 V at 2.34 to 2.44 Å and 3 Ce at 2.76 to 2.96 Å", "S3, S4 and S6": "4 Ce at 2.79 to 2.88 Å", "S5": "4 Ce (2 at 2.85, 1 at 2.88 and 1 at 3.09 Å)"}, "shortest_distances_of_other_pairs_Å": {"Ce–V": 3.92}, "lowest_mixture_of_other_formulas": [{"formula": "Ce3S5", "space_group": "Pnma", "share_of_atoms": 0.661, "formation_energy_eV_per_atom": -2.314, "structure_is_by_analogy": true}, {"formula": "CeS3", "space_group": "P2_1/m", "share_of_atoms": 0.238, "formation_energy_eV_per_atom": -1.567, "structure_is_by_analogy": true}, {"formula": "V5S8", "space_group": "C2/m", "share_of_atoms": 0.1, "formation_energy_eV_per_atom": -1.2, "structure_is_from": "the Materials Project"}], "energy_above_that_mixture_meV_per_atom": 20}, "structure": {"cell": {"a": 13.395, "b": 8.511, "c": 10.506, "beta": 100.68}, "sites": [["Ce", "4i", 0.2062, 0, 0.4561], ["Ce", "4i", 0.3158, 0, 0.9772], ["Ce", "8j", 0.0573, 0.2444, 0.7058], ["V", "2a", 0, 0, 0], ["S", "2c", 0, 0, 0.5], ["S", "4i", 0.0602, 0, 0.2239], ["S", "4i", 0.2077, 0, 0.7218], ["S", "4i", 0.3029, 0, 0.2427], ["S", "4i", 0.4784, 0, 0.8326], ["S", "8j", 0.1272, 0.3032, 0.4676], ["S", "8j", 0.1306, 0.1902, 0.973]], "relaxed_in": "r²SCAN", "before_relaxation": {"source": "a guess, made by putting other elements into another crystal's structure, and relaxing or resizing it with learned potentials", "space_group": "C2/m", "cell": {"a": 13.387, "b": 8.527, "c": 10.5, "beta": 100.85}, "sites": [["Ce", "4i", 0.206, 0, 0.4574], ["Ce", "4i", 0.3173, 0, 0.9769], ["Ce", "8j", 0.0577, 0.2452, 0.7046], ["V", "2a", 0, 0, 0], ["S", "2c", 0, 0, 0.5], ["S", "4i", 0.0588, 0, 0.2233], ["S", "4i", 0.2058, 0, 0.7219], ["S", "4i", 0.3037, 0, 0.2437], ["S", "4i", 0.4782, 0, 0.831], ["S", "8j", 0.1273, 0.3025, 0.4682], ["S", "8j", 0.1299, 0.1903, 0.9718]]}}, "notes_on_the_results": {"notes": ["Through its 8 S, Ce1 shares faces with 4 Ce, edges with 4 Ce, and corners with 5 Ce and 1 V. Through its 8 S, Ce2 shares faces with 2 Ce, edges with 5 Ce and 1 V, and corners with 4 Ce and 2 V. Through its 8 S, Ce3 shares faces with 5 Ce, edges with 3 Ce and 1 V, and corners with 3 Ce. Through its 6 S, V shares edges with 6 Ce, and corners with 6 Ce.", "The relaxed crystal is itself among the listed phases, one built by analogy with a form of U₈VS₁₇.", "The magnetic order is undecided, since the lowest states are too close to rank with confidence.", "The band gap is direct, at the zone-boundary point k = (1, 0, −0.5). Both edges of the gap belong to the majority spin. The conduction bands are as low at the zone-boundary point k = (0, 0, 0.5), to within 0.01 eV. Here k is in the reciprocal axes of the conventional cell."]}, "run_times": {"relaxation_and_ground_state": ["The learned potential PET-OMat, first guess at the structure, which DFT may not use (26 atoms): 10 s on 4 vCPUs (AMD EPYC).", "r²SCAN single point, 16 runs: from 10 s (26 atoms, 36 k-points, light settings) to 84 s (52 atoms, 36 k-points, spin-polarised) on 16 vCPUs, summing to 10 min.", "r²SCAN relaxation (26 atoms, 36 k-points, spin-polarised, 5 steps): 47 s on 16 vCPUs (Intel Xeon).", "r²SCAN single point, 9 runs (spin-polarised, light settings): from 53 s (26 atoms, 36 k-points) to 6.7 min (52 atoms, 24 k-points) on 16 vCPUs (Intel Xeon), summing to 35 min.", "r²SCAN single point with band energies, 2 runs (26 atoms, 72 k-points, spin-polarised): 82 s (bands at 41 k-points) and 1.9 min (bands at 78 k-points) on 16 vCPUs (Intel Xeon).", "Together these used 13 vCPU-hours."]}}